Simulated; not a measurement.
{"formula": "Na5Sn2", "space_group": "R-3m", "property": "phonon spectrum", "method": {"name": "harmonic phonons by finite displacements in r²SCAN", "program": "The DFT code for the forces and phonopy 4.13 for the interpolation, with our own scripts for the force constants and sums", "known_error": "In our tests on crystals that r²SCAN makes metals without moments, the entropy at 298 K was typically 2% from the measured one and at worst 13% too low (13 crystals), the highest optical frequency at Γ, without any longitudinal shift, typically 4% and at worst 14% (14), and the zone's boundary wasn't tested."}, "notes": ["The force constants are from frozen waves at 4 distinct wavevectors, on a superlattice that is at least 10 Å across. The softest waves were calculated again with more k-points.", "The electrons are smeared by 0.15 eV, which weakens any anomaly that comes from the Fermi surface.", "The sums over the modes are given whether or not the crystal survives to each temperature, and leave out anharmonicity, thermal expansion and the electrons' part.", "The k-points can move a metal's low modes far: in our tests a denser mesh raised one by half in one metal, and made a large imaginary one real in another.", "An instability that the Fermi surface causes between the calculated wavevectors could be missed, as could a weak one to a uniform strain.", "The Debye temperature is that of a Debye spectrum with the same mean frequency, and can lie far from the usual one, which rests on the sound waves.", "The dispersion's lines are in the reciprocal axes of the conventional cell, and run from Γ up to the wave that doubles the primitive cell. A point with * is interpolated, which is least sure for the lowest branches, and can make a real mode imaginary.", "Wavevectors q are in the reciprocal axes of the conventional cell.", "The values leave out spin–orbit coupling."], "structure": {"cell": {"a": 5.412, "c": 22.233}, "sites": [["Na", "3a", 0, 0, 0], ["Na", "6c", 0, 0, 0.1452], ["Na", "6c", 0, 0, 0.2874], ["Sn", "6c", 0, 0, 0.433]], "relaxed_in": "r²SCAN", "starting_structure": "a calculated one from the Materials Project"}, "values": {"has_imaginary_modes": false, "highest_frequency_cm-1": 188, "optical_frequencies_at_gamma_cm-1": [57, 57, 70, 70, 70, 117, 124, 124, 133, 134, 150, 150, 162, 162, 167, 169, 169, 182], "frequencies_at_zone_boundary_cm-1": {"q = (0, 1/2, 1)": [26, 40, 51, 59, 76, 79, 82, 95, 99, 109, 110, 115, 128, 136, 146, 158, 164, 167, 178, 180, 185], "q = (0, 0, 3/2)": [29, 29, 34, 34, 56, 68, 83, 83, 109, 121, 122, 122, 133, 150, 150, 157, 157, 172, 172, 172, 176], "q = (1/2, 0, 1/2)": [35, 45, 47, 57, 73, 74, 74, 83, 112, 114, 119, 126, 127, 131, 141, 145, 169, 172, 175, 180, 188]}, "dispersion_cm-1": {"(ζ, 0, 0)": {"ζ = 0": [0, 0, 0, 57, 57, 70, 70, 70, 117, 124, 124, 133, 134, 150, 150, 162, 162, 167, 169, 169, 182], "ζ = 3/8*": [33, 34, 51, 53, 70, 76, 77, 84, 106, 115, 120, 127, 130, 131, 141, 150, 169, 172, 174, 180, 186], "ζ = 3/4*": [27, 45, 56, 57, 62, 65, 72, 78, 109, 112, 118, 130, 136, 139, 143, 149, 166, 171, 173, 177, 183], "ζ = 9/8*": [29, 30, 38, 53, 59, 62, 76, 82, 106, 116, 121, 131, 136, 145, 147, 160, 160, 168, 171, 174, 180], "ζ = 3/2": [26, 40, 51, 59, 76, 79, 82, 95, 99, 109, 110, 115, 128, 136, 146, 158, 164, 167, 178, 180, 185]}, "(ζ, ζ, 0)": {"ζ = 0": [0, 0, 0, 57, 57, 70, 70, 70, 117, 124, 124, 133, 134, 150, 150, 162, 162, 167, 169, 169, 182], "ζ = 1/6*": [18, 46, 50, 51, 60, 64, 83, 84, 108, 115, 123, 126, 133, 134, 140, 161, 165, 172, 172, 177, 186], "ζ = 1/4*": [22, 42, 59, 59, 67, 70, 82, 84, 106, 109, 117, 124, 129, 139, 140, 156, 162, 170, 176, 181, 186], "ζ = 1/3*": [22, 42, 63, 67, 68, 73, 79, 84, 102, 106, 115, 119, 134, 136, 151, 153, 158, 167, 177, 184, 185], "ζ = 1/2": [26, 40, 51, 59, 76, 79, 82, 95, 99, 109, 110, 115, 128, 136, 146, 158, 164, 167, 178, 180, 185]}, "(0, 0, ζ)": {"ζ = 0": [0, 0, 0, 57, 57, 70, 70, 70, 117, 124, 124, 133, 134, 150, 150, 162, 162, 167, 169, 169, 182], "ζ = 3/8*": [8, 8, 25, 54, 54, 68, 73, 73, 116, 124, 124, 124, 143, 150, 150, 161, 161, 166, 170, 170, 182], "ζ = 3/4*": [16, 16, 47, 47, 47, 63, 78, 78, 108, 123, 123, 123, 144, 150, 150, 159, 159, 166, 171, 171, 181], "ζ = 9/8*": [23, 23, 40, 40, 57, 63, 82, 82, 105, 122, 122, 124, 137, 150, 150, 158, 158, 169, 171, 171, 178], "ζ = 3/2": [29, 29, 34, 34, 56, 68, 83, 83, 109, 121, 122, 122, 133, 150, 150, 157, 157, 172, 172, 172, 176]}}, "density_of_states": {"bin_width_cm-1": 10, "percent_of_modes": [0, 0, 2, 4, 5, 7, 6, 8, 5, 1, 6, 9, 5, 8, 7, 4, 8, 9, 7]}, "mean_frequency_cm-1": 113, "mean_frequency_by_element_cm-1": {"Na": 128, "Sn": 76}, "debye_temperature_of_the_mean_frequency_K": 217, "widest_gap_cm-1": 0, "zero_point_energy_meV_per_atom": 21.0, "vibrational_free_energy_meV_per_atom": {"50 K": 20, "100 K": 13, "200 K": -15, "298 K": -55, "600 K": -220, "1000 K": -500}, "vibrational_entropy_J_per_K_mol_atoms": {"50 K": 7.6, "100 K": 18.7, "200 K": 33.9, "298 K": 43.4, "600 K": 60.6, "1000 K": 73.3}, "isochoric_heat_capacity_J_per_K_mol_atoms": {"50 K": 11.9, "100 K": 19.7, "200 K": 23.4, "298 K": 24.2, "600 K": 24.8, "1000 K": 24.9}, "isochoric_specific_heat_at_298_K_J_per_g_K": 0.481, "mean_on_site_force_constant_N_per_m": {"Na": 25, "Sn": 48}, "rms_displacement_along_one_axis_at_298_K_Å": {"Na": 0.211, "Sn": 0.15}, "rms_displacement_along_one_axis_at_0_K_Å": {"Na": 0.085, "Sn": 0.049}, "rms_displacement_by_axis_at_298_K_Å": {"Na": {"c": 0.229, "perpendicular to c": 0.202}, "Sn": {"c": 0.142, "perpendicular to c": 0.154}}}, "ground_state": {"method": "r²SCAN", "program": "dft", "energy_above_hull_meV_per_atom": 0, "magnetic_order": "none"}, "notes_on_the_results": {"notes": ["The zone's boundary is listed only where a wave doubles the cell. The softest mode there has 68% of its kinetic energy on Na and 32% on Sn. Na moves furthest.", "The spectrum has no gap wider than 6 cm⁻¹."]}, "run_times": {"this_property": ["r²SCAN single point (7 atoms, 784 k-points): 27 s on 4 vCPUs (Intel Xeon).", "r²SCAN single point, 49 runs: from 11 s (7 atoms, 784 k-points) to 3.6 min (14 atoms, 784 k-points) on 16 vCPUs, summing to 69 min.", "phonopy, phonon spectrum and thermal properties from given force constants (7 atoms): 1 s on 4 vCPUs (AMD EPYC).", "phonopy, phonon density of states from given force constants (7 atoms): 1 s on 4 vCPUs (AMD EPYC).", "phonopy, phonon dispersion from given force constants (7 atoms): 2 s on 4 vCPUs (AMD EPYC).", "Together these used 19 vCPU-hours."]}}